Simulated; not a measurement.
{"formula": "Ba3In4Ge2", "space_group": "C2/m", "property": "electric field gradients and quadrupole couplings", "method": {"name": "r²SCAN", "program": "dft", "known_error": "In our tests on 74 crystals, 83 quadrupole couplings of various elements lay typically 10% from the measured ones, and within 25% four times in five, though small ones can be far off."}, "notes": ["The gradients are for atoms at rest. Vzz is the tensor's principal value of largest size. A coupling is the size of eQVzz/h, for the isotope's tabulated quadrupole moment Q (Stone, IAEA, INDC(NDS)-0833, 2021). A site's number counts its element's sites in the structure's order.", "Spin–orbit coupling is left out, which can move the gradients at and beside In. In our tests it moved some heavy elements' by next to nothing, and Bi's in Bi₂Se₃ by over half."], "caution": "Some of these results are doubtful; see the notes after them.", "structure": {"cell": {"a": 13.086, "b": 4.705, "c": 9.703, "beta": 96.71}, "sites": [["Ba", "2a", 0, 0, 0], ["Ba", "4i", 0.3268, 0, 0.342], ["In", "4i", 0.0346, 0, 0.3644], ["In", "4i", 0.2677, 0, 0.9295], ["Ge", "4i", 0.3768, 0, 0.7097]], "relaxed_in": "r²SCAN", "starting_structure": "a calculated one from the Alexandria database"}, "values": {"sites": {"Ba1": {"Vzz_1e21_V_per_m2": -6.33, "asymmetry": 0.64, "isotope": "137Ba", "quadrupole_coupling_size_MHz": 36.1, "highest_NQR_line_MHz": 19.3}, "Ba2": {"Vzz_1e21_V_per_m2": -3.45, "asymmetry": 0.76, "isotope": "137Ba", "quadrupole_coupling_size_MHz": 19.7, "highest_NQR_line_MHz": 10.8}, "In1": {"Vzz_1e21_V_per_m2": -2.93, "asymmetry": 0.19, "Vzz_axis": "at 59° to its shortest bond (to Ge)", "isotope": "115In", "quadrupole_coupling_size_MHz": 54.7, "highest_NQR_line_MHz": 9.09}, "In2": {"Vzz_1e21_V_per_m2": -5.58, "asymmetry": 0.93, "Vzz_axis": "along b", "isotope": "115In", "quadrupole_coupling_size_MHz": 104, "highest_NQR_line_MHz": 16.1}, "Ge": {"Vzz_1e21_V_per_m2": -5.84, "asymmetry": 0.04, "isotope": "73Ge", "quadrupole_coupling_size_MHz": 27.7, "highest_NQR_line_MHz": 4.61}}}, "ground_state": {"method": "r²SCAN", "program": "dft", "energy_above_hull_meV_per_atom": 35, "magnetic_order": "none"}, "notes_on_the_results": {"notes": ["By Löwdin's projections, In1's p orbital along the axis of Vzz holds 0.70 electrons, and the two across it 0.69 each on average; In2's p orbital along the axis of Vzz holds 0.75 electrons, and the two across it 0.72 each on average. These counts move charge from anions to cations, so they compare only between sites with like neighbours, and to about 0.03 electron. In our tests an imbalance of under 0.2 electron followed the gradient poorly.", "At Ba1, Ba2 and Ge, a coarser mesh of k-points may change the gradient by up to a quarter, or by 0.04 × 10²¹ V/m² where it is small.", "Where the asymmetry is near 1, Vzz's sign and axis say little."]}, "run_times": {"this_property": ["r²SCAN single point with electric field gradients, 2 runs (9 atoms): 17 s (750 k-points) and 35 s (1,512 k-points) on 16 vCPUs (AMD EPYC).", "r²SCAN single point (9 atoms, 375 k-points): 21 s on 16 vCPUs (AMD EPYC).", "Together these used 19 vCPU-minutes."]}}